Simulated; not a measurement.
{"formula": "Tl2BaSn2S4", "space_group": "C2/m", "property": "Bader charges", "method": {"name": "r²SCAN+rVV10, with Bader's analysis of the density", "program": "our DFT code", "known_error": "In our tests on over 100 crystals, our DFT code's and VASP's mean charges of an element differed by 0.01 e in the median, and by about 0.3 e at most, in perchlorates, where our DFT code's match a calculation with all the electrons."}, "notes": ["Sites are numbered by element in the order of the structure's list, and are given only where an element's atoms differ by 0.05 e or more.", "A Bader charge is not an oxidation state: in a salt it's usually smaller, and in an alloy it also counts how the atoms share the space.", "Our own script averages the atoms' charges, and gives any maximum of the density on a bond between two like atoms of a non-metal or metalloid to those atoms.", "The values leave out spin–orbit coupling.", "The remaining notes are on the crystal's structure and ground state.", "Without spin–orbit coupling, a narrow gap in r²SCAN+rVV10 of a compound of Sb, Te, Hg or Tl can be too wide as well as too narrow.", "With spin–orbit coupling a gap in r²SCAN+rVV10 is usually too narrow, so it needn't be nearer the real one than the gap without."], "structure": {"cell": {"a": 18.396, "b": 4.046, "c": 7.98, "beta": 117.49}, "sites": [["Tl", "4i", 0.1047, 0, 0.579], ["Ba", "2a", 0, 0, 0], ["Sn", "4i", 0.2923, 0, 0.899], ["S", "4i", 0.1861, 0, 0.2751], ["S", "4i", 0.4306, 0, 0.1906]], "relaxed_in": "r²SCAN+rVV10", "starting_structure": "a calculated one from the Alexandria database"}, "values": {"mean_charges_e": {"Tl": 0.52, "Ba": 1.45, "Sn": 0.9, "S": -1.08}, "charges_of_unlike_sites_e": {"S1": -1.03, "S2": -1.12}, "mean_basin_volumes_Å3": {"Tl": 32.1, "Ba": 26.7, "Sn": 23.2, "S": 31.5}}, "ground_state": {"method": "r²SCAN+rVV10", "program": "our DFT code", "energy_above_hull_meV_per_atom": 76, "magnetic_order": "none"}, "run_times": {"this_property": ["Our DFT code, r²SCAN+rVV10 single point with Bader charges (9 atoms, 135 k-points): 34 s on 4 vCPUs (Intel Xeon)."]}}